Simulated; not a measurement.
{"subject": "Segregation of W to the coincidence interface of Rh(111) with Ti-terminated TiN(111)", "series": ["Guests at the coincidence interface of Rh(111) with Ti-terminated TiN(111), in which the guest changes", "W at the interfaces of Rh (fcc), in which the other material or the faces that meet changes"], "method": "Plane-wave PAW r²SCAN, at a cutoff of 510 eV, with no spin–orbit coupling, zero-point energy or entropy. The periodic cell has 187 sites and one guest for every 1.00 nm² of the interface, 10.7 Å from its images. Its size is fixed, and its second interface, whose atoms are held, is 13.2 Å away across the Rh. The learned potential PET-MAD proposed forms at the interface from 27 starts. r²SCAN relaxed 7 of those forms, mostly the likeliest to be lowest. The perfect crystal, in a cell of 108 sites, was searched likewise. The starts had the guest both on sites and in holes, and an atom that it replaces goes to the perfect crystal. A guest beside a vacancy wasn't tried, and a large one may lie lower there. Nor was it tried on the sites of the TiN or inside that, where it may lie lower. Relaxations ran to 0.015 eV/Å, looser than the program's default, on 4 k-points with a Gaussian smearing of 0.25 eV. Each energy is a single point on 25 k-points, at a smearing of 0.15 eV, with a search for lower electronic states, extrapolated to no smearing. In those the program solves a few k-points and interpolates to the rest, which isn't its default, and the search's trials take a coarser mesh. The other cells' meshes are about as dense. The other methods are such single points on r²SCAN's lowest structures, scaled to their own volume of Rh: PBEsol (480 eV, lengths × 0.9943) and RPBE (480 eV, lengths × 1.0142). Neighbours are an element's atoms up to 1.25 times as far as its nearest. A segregation energy is a form's energy less that of the guest's lowest form in the perfect crystal, so a negative one means that the interface binds it. Whether the guest would dissolve or precipitate isn't tested.", "known_errors": "In our tests on 6 cases at interfaces, twice the area moved the lowest segregation energy by 0.04 eV on average (8% of the mean size, and at most 0.11 eV), and the change in the work of separation by 0.07 eV on average (8% of the mean size, and at most 0.18 eV). Harder searches on other potentials found a form over 0.05 eV lower, in the bulk or at the interface, in none of 20 random cases, and on the faces in 4 of 20. None of those tests had a compound wire or SiO2. ", "lab_check": "Too few measurements could be compared to pass or fail our segregation energies at interfaces. Against the only one, a loosely measured enthalpy at Al's interface with Al₂O₃, r²SCAN bound the guest too weakly, by 57% of the measured size.", "clean_interface": {"method": "r²SCAN", "surface_cells_of_wire_and_partner": [16, 13], "angle_between_their_shortest_lattice_vectors_deg": 13.9, "wire_strain_percent": 0, "partner_principal_strains_percent": [-0.4, -0.4], "wire_thickness_A": 13.2, "partner_thickness_A": 9.4, "wire_atoms_in_a_full_layer": 16, "wire_atoms_added_at_the_interface": 0, "wires_outer_layers": [{"atoms": 16, "spacing_from_the_partners_first_layer_A": 2.15}], "pairs_across_the_interface": {"Rh-N": {"shortest_A": 3.32}, "Rh-Ti": {"shortest_A": 2.34, "within_3.62_A": {"pairs_per_nm2": 54.0, "mean_A": 2.91}}}, "work_of_separation_J_m2": 5.56, "work_of_parting_one_layer_within_the_wire_J_m2": 3.4, "found_by": "learned potentials' searches over translations and the number of the wire's atoms, with the lowest forms relaxed in r²SCAN. The orientation and termination were chosen, and the interface was kept sharp."}, "in_the_perfect_crystal": [{"form": "in place of Rh", "r²SCAN": {"site_without_the_guest": {"neighbours": "12 Rh at a mean 2.69 Å", "Voronoi_volume_A3": 13.7}, "guest_to_neighbours_A": {"Rh": [2.67, 2.67, 2.67, 2.67, 2.67, 2.67, 2.67, 2.67, 2.67, 2.67, 2.67, 2.67]}, "guest_Voronoi_volume_A3": 13.5, "largest_move_of_the_host_A": 0.03, "guest_Bader_charge_e": 1.19, "guest_Hirshfeld_moment_muB": 0.0}, "PBEsol": {"guest_Hirshfeld_moment_muB": 0.0}, "RPBE": {"guest_Hirshfeld_moment_muB": 0.0}}], "at_the_interface": [{"form": "in place of Rh, 3.3 Å from the plane", "such_places_per_nm2": 3.0, "r²SCAN": {"site_without_the_guest": {"neighbours": "12 Rh at a mean 2.70 Å", "Voronoi_volume_A3": 13.9}, "guest_to_neighbours_A": {"Rh": [2.64, 2.64, 2.65, 2.65, 2.66, 2.67, 2.67, 2.67, 2.68, 2.72, 2.76, 2.78]}, "guest_Voronoi_volume_A3": 13.6, "largest_move_of_the_host_A": 0.04, "guest_Bader_charge_e": 1.15, "guest_Hirshfeld_moment_muB": 0.0, "segregation_energy_eV": 0.26}, "PBEsol": {"guest_Hirshfeld_moment_muB": 0.0}, "RPBE": {"guest_Hirshfeld_moment_muB": 0.0}}, {"form": "in place of Rh, 3.3 Å from the plane", "such_places_per_nm2": 3.0, "r²SCAN": {"site_without_the_guest": {"neighbours": "12 Rh at a mean 2.71 Å", "Voronoi_volume_A3": 14.0}, "guest_to_neighbours_A": {"Rh": [2.64, 2.65, 2.65, 2.66, 2.66, 2.67, 2.68, 2.69, 2.7, 2.71, 2.75, 2.77]}, "guest_Voronoi_volume_A3": 13.7, "largest_move_of_the_host_A": 0.03, "guest_Bader_charge_e": 1.14, "guest_Hirshfeld_moment_muB": 0.0, "segregation_energy_eV": 0.27}}, {"form": "in place of Rh, 3.3 Å from the plane", "such_places_per_nm2": 3.0, "r²SCAN": {"site_without_the_guest": {"neighbours": "12 Rh at a mean 2.71 Å", "Voronoi_volume_A3": 14.0}, "guest_to_neighbours_A": {"Rh": [2.63, 2.65, 2.66, 2.66, 2.67, 2.67, 2.69, 2.7, 2.7, 2.73, 2.74, 2.77]}, "guest_Voronoi_volume_A3": 13.7, "largest_move_of_the_host_A": 0.03, "guest_Bader_charge_e": 1.14, "guest_Hirshfeld_moment_muB": 0.0, "segregation_energy_eV": 0.29}}, {"form": "in place of Rh, 3.4 Å from the plane", "such_places_per_nm2": 3.0, "r²SCAN": {"site_without_the_guest": {"neighbours": "12 Rh at a mean 2.70 Å", "Voronoi_volume_A3": 13.9}, "guest_to_neighbours_A": {"Rh": [2.63, 2.64, 2.66, 2.66, 2.66, 2.66, 2.67, 2.67, 2.69, 2.7, 2.74, 2.8]}, "guest_Voronoi_volume_A3": 13.6, "largest_move_of_the_host_A": 0.04, "guest_Bader_charge_e": 1.14, "guest_Hirshfeld_moment_muB": 0.0, "segregation_energy_eV": 0.32}}, {"form": "in place of Rh, 3.4 Å from the plane (the tightest site)", "such_places_per_nm2": 1.0, "r²SCAN": {"site_without_the_guest": {"neighbours": "12 Rh at a mean 2.68 Å", "Voronoi_volume_A3": 13.7}, "guest_to_neighbours_A": {"Rh": [2.64, 2.64, 2.64, 2.67, 2.67, 2.67, 2.68, 2.68, 2.68, 2.7, 2.7, 2.7]}, "guest_Voronoi_volume_A3": 13.5, "largest_move_of_the_host_A": 0.03, "guest_Bader_charge_e": 1.15, "guest_Hirshfeld_moment_muB": 0.0, "segregation_energy_eV": 0.33}}, {"form": "in place of Rh, 3.3 Å from the plane", "such_places_per_nm2": 3.0, "r²SCAN": {"site_without_the_guest": {"neighbours": "12 Rh at a mean 2.70 Å", "Voronoi_volume_A3": 13.9}, "guest_to_neighbours_A": {"Rh": [2.62, 2.65, 2.65, 2.66, 2.67, 2.67, 2.68, 2.69, 2.69, 2.7, 2.72, 2.75]}, "guest_Voronoi_volume_A3": 13.6, "largest_move_of_the_host_A": 0.04, "guest_Bader_charge_e": 1.15, "guest_Hirshfeld_moment_muB": 0.0, "segregation_energy_eV": 0.33}}, {"form": "in place of Rh, 1.1 Å from the plane (the roomiest site)", "such_places_per_nm2": 3.0, "r²SCAN": {"site_without_the_guest": {"neighbours": "2 Ti at a mean 2.62 Å, 9 Rh at a mean 2.71 Å and 2 N at a mean 3.71 Å", "Voronoi_volume_A3": 14.2}, "guest_to_neighbours_A": {"Rh": [2.53, 2.57, 2.6, 2.6, 2.62, 2.67, 2.68, 2.72, 2.8], "Ti": [2.72, 2.98, 3.33]}, "guest_Voronoi_volume_A3": 14.1, "largest_move_of_the_host_A": 0.07, "guest_Bader_charge_e": 0.66, "guest_Hirshfeld_moment_muB": 0.0, "segregation_energy_eV": 1.3}}], "lowest_form": {"segregation_energy_eV": {"r²SCAN": 0.26, "PBEsol": 0.18, "RPBE": 0.21}, "agreement": "The methods agree on the sign. In r²SCAN, PBEsol and RPBE the guest prefers the bulk. They span 0.08 eV, or 31% of the largest."}, "cohesion": {"method": "The cell is parted between its two materials by 13 Å of vacuum, with a dipole correction, and relaxed. The change in the work of separation is the guest's energy on the faces less that in its lowest form at the interface (Rice and Wang's measure), so a positive one strengthens it and a negative one embrittles it. This is ideal brittle parting, with no plasticity, and it matters only as far as the guest gathers there. r²SCAN relaxed 4 of the potential's forms on the faces. The two materials stay joined at the cell's second interface.", "lab_check": "This sort missed its lab check, of the sign of a guest's effect on adhesion. With the guest in the lowest form that counted on either face, r²SCAN (in some cases r²SCAN+rVV10) had the right sign in 12 of 13 cases where it lowers a measured adhesion, and in 6 of 11 where it raises one (3 of 11 before we found values on oxides' faces unsound, and stopped counting them). With the guest kept on the wire's face those were 9 of 13 and 9 of 11. Most of the measurements are loose, and a bare face can be far more reactive than a real one.", "doubts": ["Some of these results are doubtful; see the notes after them."], "with_the_guest_on_the_face_of_the_wire": {"form": "in place of Rh, 2.1 Å beneath the outermost plane of the face of Rh", "r²SCAN": {"site_without_the_guest": {"neighbours": "12 Rh at a mean 2.68 Å", "Voronoi_volume_A3": 13.6}, "guest_to_neighbours_A": {"Rh": [2.6, 2.6, 2.6, 2.66, 2.66, 2.66, 2.66, 2.66, 2.66, 2.73, 2.73, 2.74]}, "guest_Voronoi_volume_A3": 13.3, "largest_move_of_the_host_A": 0.03, "guest_Bader_charge_e": 1.24, "guest_Hirshfeld_moment_muB": 0.03, "change_in_work_function_eV": -0.04, "segregation_energy_eV": -0.32}, "PBEsol": {"guest_Hirshfeld_moment_muB": 0.0}, "RPBE": {"guest_Hirshfeld_moment_muB": 0.0}, "change_in_work_of_separation_eV_per_guest": {"r²SCAN": -0.58, "PBEsol": -0.47, "RPBE": -0.49}}, "with_the_guest_on_the_face_of_the_other_material": {"form": "added, 1.9 Å beyond the outermost plane of the face of TiN", "r²SCAN": {"guest_to_neighbours_A": {"Ti": [2.47, 2.48, 2.59]}, "largest_move_of_the_host_A": 0.08, "guest_Bader_charge_e": -1.02, "guest_Hirshfeld_moment_muB": 1.19, "change_in_work_function_eV": -0.37, "segregation_energy_eV": 4.02}, "PBEsol": {"guest_Hirshfeld_moment_muB": 0.64}, "RPBE": {"guest_Hirshfeld_moment_muB": 0.82}}, "notes_on_the_results": {"doubts": ["In r²SCAN, PBEsol and RPBE, on the faces, the cell without the guest is magnetic, and the guest can change its moments.", "The clean Rh parts more easily within itself, so this isn't where the joint would break, and its own atoms may also gain by staying on the other face."]}}, "structure": {"about": "The lowest form at the interface, relaxed in r²SCAN, in Å, from the guest outwards. The interface is normal to z.", "cell": [[10.749, 0.0, 0.0], [-5.375, 9.309, 0.0], [5.375, -3.103, 22.64]], "atoms": "W 0.00 0.00 0.00; Rh 1.30 0.76 -2.17; Rh 2.64 0.01 0.01; Rh 1.28 2.32 0.00; Rh -1.36 2.27 0.00; Rh -1.32 -2.30 -0.01; Rh -0.01 -1.54 -2.18; Rh -1.36 0.75 -2.17; Rh -2.67 -0.02 0.01; Rh 1.35 -2.31 -0.02; Rh -1.29 -0.80 2.26; Rh -0.02 1.55 2.28; Rh 1.40 -0.81 2.26; Rh -0.04 3.10 -2.19; Rh 2.68 -1.56 -2.20; Rh 0.07 -3.14 2.16; Rh -2.71 -1.56 -2.19; Rh 2.63 1.62 2.28; Rh -2.76 1.48 2.28; Ti 0.34 -0.09 4.40; Rh 3.96 2.34 -0.02; Rh -2.66 -3.03 2.26; Rh -0.04 4.63 0.01; Rh 4.00 0.77 -2.20; Rh 2.65 3.10 -2.20; Rh 1.32 -0.78 -4.39; Rh 4.01 -2.35 0.01; Rh -1.41 3.81 2.27; Rh -0.03 1.54 -4.39; Rh -2.72 3.07 -2.20; Rh -1.37 -0.77 -4.38; Rh -4.06 2.28 -0.03; Rh 1.32 -3.89 -2.21; Rh -1.37 -3.88 -2.21; Rh -4.06 0.76 -2.20; Rh 4.01 -0.82 2.30; Rh 1.30 3.94 2.28; Rh -4.08 -0.77 2.31; Rh 2.72 -3.20 2.26; Ti -1.66 2.05 4.41; Ti -2.56 -0.82 4.40; Ti 1.21 2.71 4.41; Ti -0.54 -2.95 4.40; Rh 5.34 -0.01 0.02; Rh -2.71 4.60 -0.02; Rh 2.65 1.55 -4.41; Rh -0.02 -3.11 -4.39; Rh -2.73 1.55 -4.41; Ti 2.43 -2.24 4.40; Ti 3.28 0.56 4.39; N -0.88 -1.30 5.59; N -0.03 1.55 5.62; N 2.02 -0.58 5.59; Rh 5.35 -1.56 -2.18; Rh 4.00 -0.79 -4.38; Rh -4.11 3.81 2.14; Rh 4.00 -3.89 -2.18; Rh -1.36 3.86 -4.38; Rh 1.31 3.87 -4.38; Rh 2.67 -3.12 -4.38; Rh -2.71 -3.09 -4.38; Rh -4.06 -0.77 -4.38; Rh -5.50 1.54 2.25; N -2.91 0.84 5.60; Ti -4.54 1.31 4.40; Rh -0.01 0.00 -6.59; Rh -5.41 3.09 -2.20; Rh 5.39 -3.09 2.30; N 1.17 -3.43 5.54; N 2.86 2.24 5.59; Ti 4.11 3.37 4.40; Ti -1.27 0.35 6.79; Ti 1.69 -5.07 4.40; N -2.09 3.71 5.59; Ti 0.78 -1.78 6.77; Ti 1.62 1.08 6.79; Rh -1.36 -2.29 -6.56; Rh 6.71 -2.32 0.02; Ti 5.34 -1.55 4.42; Rh 1.36 -2.35 -6.56; Rh -4.06 3.86 -4.37; Rh 2.66 -0.02 -6.59; Rh 1.30 2.34 -6.59; Rh -1.38 2.31 -6.59; Rh -5.40 4.65 -0.06; Rh -2.74 0.00 -6.59; Rh -5.42 1.54 -4.38; N -1.70 -4.22 5.54; N 4.08 -2.73 5.57; N 4.95 0.12 5.57; Ti -0.46 3.22 6.79; Ti -2.11 -2.52 6.78; Rh 5.36 -3.11 -4.38; Ti 4.54 -4.39 4.39; Ti 3.69 -1.06 6.79; Ti -3.34 2.51 6.78; N -4.96 3.00 5.54; Rh 6.69 -3.88 -2.19; N 0.38 -0.12 8.05; Rh 4.02 -2.35 -6.58; Rh -4.06 -2.31 -6.57; Rh -0.02 4.67 -6.59; Rh -4.10 2.30 -6.57; Rh -6.76 3.96 2.14; Ti -0.04 -4.66 6.75; Ti 2.86 -3.93 6.78; Ti 4.52 1.79 6.78; Rh -2.69 4.62 -6.55; N -2.51 -0.85 8.04; N -1.69 2.02 8.05; Rh -5.43 -0.02 -6.58; N -0.45 -2.99 8.02; N 1.20 2.74 8.05; N 2.44 -2.26 8.03; N 3.28 0.60 8.04; Rh -6.76 3.87 -4.37; Rh 0.07 -1.55 -8.84; Rh 1.31 0.81 -8.88; Rh -1.34 0.76 -8.88; N 6.99 -2.05 5.57; Rh 8.01 -4.63 -0.02; N -4.57 1.31 8.03; Rh -2.67 -1.50 -8.85; Ti 7.38 -3.73 4.40; Rh 2.69 -1.63 -8.85; Rh -0.07 3.08 -8.88; Ti -0.85 -1.32 9.29; Ti -0.03 1.55 9.32; Ti 5.74 -3.23 6.79; Ti 6.59 -0.36 6.80; Ti 2.04 -0.59 9.29; N 4.10 3.46 8.02; N 1.62 -5.13 8.02; N 6.15 -4.92 5.60; Rh -5.40 4.65 -6.52; Rh -6.79 2.31 -6.56; Rh -2.77 3.01 -8.84; N 5.34 -1.55 8.03; Ti -2.92 0.82 9.29; Rh -4.15 0.78 -8.85; Ti 1.20 -3.46 9.27; Ti 2.86 2.28 9.29; N 4.50 -4.42 8.04; Rh -1.36 5.36 -8.85; Ti 4.09 -2.74 9.27; Ti 4.94 0.12 9.27; Rh -5.41 -1.55 -8.88; N -1.24 0.33 10.52; N 0.81 -1.80 10.47; N 1.63 1.11 10.52; Rh -5.50 3.13 -8.72; Ti -4.99 2.99 9.27; N -2.09 -2.53 10.47; Rh -4.04 5.34 -8.72; N -0.49 3.21 10.52; Ti -0.91 -1.31 -10.98; Ti -0.03 1.55 -11.00; Ti 2.02 -0.56 -10.97; N 3.70 -1.05 10.49; Rh -6.82 0.79 -8.85; N -3.36 2.49 10.47; Ti 3.26 -5.61 9.29; Ti -2.89 0.82 -10.97; Rh -8.09 4.70 -6.56; N -0.03 -4.66 10.44; N 7.40 -3.71 8.03; N 2.84 -3.94 10.47; N 4.53 1.81 10.47; Ti 7.82 -5.38 6.78; Ti -2.08 3.74 -10.98; Ti 6.99 -2.04 9.27; Ti -3.79 -2.05 -10.98; Ti 0.77 4.39 -10.97; Ti 4.10 -2.71 -10.98; Ti 6.15 -4.89 9.29; Rh -6.69 5.49 -8.72; Ti -4.91 2.95 -10.97; N 5.73 -3.23 10.49; N 6.60 -0.38 10.49; Ti -5.79 0.09 -10.98; Rh -8.15 3.19 -8.84; Ti -4.18 5.94 -10.97; Ti 9.06 -4.19 9.27; Ti -7.87 2.23 -10.98; Rh -9.39 5.50 -8.85; Ti -7.14 5.07 -10.97; N 7.82 -5.35 10.47"}, "run_times": ["relaxations with the learned potential PET-MAD, which propose the guest's sites, 3 runs (108 to 187 atoms): 104 to 246 s each on 16 vCPUs (AMD EPYC).", "r²SCAN relaxation, 4 runs (108 to 109 atoms): 135 to 565 s each on 8 vCPUs (AMD EPYC).", "r²SCAN single point, with a search for lower electronic states, in the DFT code, 5 runs (108 to 187 atoms): 35 to 129 s each on one H200.", "r²SCAN single point, with a search for lower electronic states, in the DFT code, 7 runs (108 to 187 atoms): 290 to 2,519 s each on 16 vCPUs (AMD EPYC, Intel Xeon).", "PBEsol stresses of the perfect crystal, for its lattice, in the DFT code (1 atoms): 6 s on 16 vCPUs (AMD EPYC).", "PBEsol single point, with a search for lower electronic states, in the DFT code (108 atoms): 209 s on 16 vCPUs (Intel Xeon).", "PBEsol single point, with a search for lower electronic states, in the DFT code (108 atoms): 25 s on one H100.", "RPBE stresses of the perfect crystal, for its lattice, in the DFT code (1 atoms): 5 s on 16 vCPUs (AMD EPYC).", "RPBE single point, with a search for lower electronic states, in the DFT code (108 atoms): 642 s on 16 vCPUs (Intel Xeon).", "RPBE single point, with a search for lower electronic states, in the DFT code, 4 runs (108 to 187 atoms): 24 to 74 s each on one H200.", "r²SCAN relaxation, 3 runs (187 atoms): 13 to 63 s each on one H200.", "r²SCAN relaxation, 8 runs (187 atoms): 170 to 254 s each on 16 vCPUs (AMD EPYC).", "r²SCAN single point, with a search for lower electronic states, in the DFT code, in which at least one calculation stopped for want of memory (187 atoms): 1,788 s on 16 vCPUs (Intel Xeon).", "PBEsol single point, with a search for lower electronic states, in the DFT code, 4 runs (187 atoms): 48 to 77 s each on one H200.", "r²SCAN relaxation, 2 runs (187 to 188 atoms): 62 to 66 s each on one H100.", "r²SCAN relaxation, in which at least one calculation stopped for want of memory, 3 runs: 791 to 1,919 s each on 16 vCPUs (AMD EPYC, Intel Xeon).", "r²SCAN relaxation, 2 runs (188 atoms): 1,313 to 2,431 s each on 32 vCPUs (AMD EPYC, Intel Xeon).", "r²SCAN single point, with a search for lower electronic states, in the DFT code (188 atoms): 4,168 s on 32 vCPUs (Intel Xeon).", "RPBE single point, with a search for lower electronic states, in the DFT code, 2 runs (187 to 188 atoms): 60 to 155 s each on one H100.", "PBEsol single point, with a search for lower electronic states, in the DFT code (188 atoms): 4,518 s on 32 vCPUs (Intel Xeon)."]}